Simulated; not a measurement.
{"formula": "CaLa2Zn8", "space_group": "Immm", "property": "electric field gradients and quadrupole couplings", "method": {"name": "r²SCAN", "program": "dft", "known_error": "In our tests on 74 crystals, 83 quadrupole couplings of various elements lay typically 10% from the measured ones, and within 25% four times in five, though small ones can be far off."}, "notes": ["The gradients are for atoms at rest. Vzz is the tensor's principal value of largest size. A coupling is the size of eQVzz/h, for the isotope's tabulated quadrupole moment Q (Stone, IAEA, INDC(NDS)-0833, 2021). A site's number counts its element's sites in the structure's order."], "caution": "Some of these results are doubtful; see the notes after them.", "structure": {"cell": {"a": 4.509, "b": 6.897, "c": 14.805}, "sites": [["Ca", "2a", 0, 0, 0], ["La", "4j", 0.5, 0, 0.3563], ["Zn", "4h", 0, 0.1803, 0.5], ["Zn", "4i", 0, 0, 0.2105], ["Zn", "8l", 0, 0.3185, 0.3412]], "relaxed_in": "r²SCAN", "starting_structure": "a calculated one from the Alexandria database"}, "values": {"sites": {"Ca": {"Vzz_1e21_V_per_m2": -1.22, "asymmetry": 0.83, "isotope": "43Ca", "quadrupole_coupling_size_MHz": 1.2, "highest_NQR_line_MHz": 0.239}, "La": {"Vzz_1e21_V_per_m2": -6.15, "asymmetry": 0.81, "Vzz_axis": "along a", "isotope": "139La", "quadrupole_coupling_size_MHz": 30.6, "highest_NQR_line_MHz": 6.11}, "Zn1": {"Vzz_1e21_V_per_m2": -5.3, "asymmetry": 0.28, "isotope": "67Zn", "quadrupole_coupling_size_MHz": 15.6, "highest_NQR_line_MHz": 4.62}, "Zn2": {"Vzz_1e21_V_per_m2": -4.39, "asymmetry": 0.56, "isotope": "67Zn", "quadrupole_coupling_size_MHz": 13.0, "highest_NQR_line_MHz": 3.69}, "Zn3": {"Vzz_1e21_V_per_m2": -3.63, "asymmetry": 0.61, "isotope": "67Zn", "quadrupole_coupling_size_MHz": 10.7, "highest_NQR_line_MHz": 3.02}}}, "ground_state": {"method": "r²SCAN", "program": "dft", "energy_above_hull_meV_per_atom": 40, "magnetic_order": "none"}, "notes_on_the_results": {"notes": ["At Ca, Zn1, Zn2 and Zn3, a coarser mesh of k-points may change the gradient by up to a quarter, or by 0.04 × 10²¹ V/m² where it is small.", "Where the asymmetry is near 1, Vzz's sign and axis say little."]}, "run_times": {"this_property": ["r²SCAN single point with electric field gradients, 2 runs (11 atoms): 10 s (432 k-points) and 19 s (960 k-points) on 16 vCPUs (AMD EPYC)."]}}